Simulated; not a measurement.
{"material": "amorphous Nb₀.₆Hf₀.₄O₂.₃ on GaN", "family": "amorphous insulators on GaN and silicon carbide", "design": {"channel": "GaN", "host": "Nb", "guest": "Hf", "share": 0.4, "nitrogen": 0}, "what": "one periodic stack of amorphous Nb₀.₆Hf₀.₄O₂.₃ and GaN(0001), with two interfaces", "formula": "Ga120Hf12Nb18H18N120O78", "method": "Quenched from the melt with the learned potential PET-MAD, and partly relaxed in r²SCAN with the channel's inner planes held. The barriers use this stack's line-up, HSE06 edges for the channel, and dielectric-dependent PBE0 edges for the vibrating glass. The channel is two mirrored halves, whose backs are capped with hydrogen and face each other across a gap.", "check_against_measurements": {"summary": "Barriers for holes were compared with 18 photoemission values from three groups, mostly of simple oxides on GaN. A change of insulator within one group's values was 0.63 eV off, against 1.03 eV for predicting no change, but among the metal oxides alone it was hardly better than predicting no change. Barriers for electrons failed the same check (1.6 eV off, no better than no change), and oxynitrides, the interface's own dipole and the other properties are unchecked.", "properties": {"barrier for holes": {"bar": "missed, with an error in a change of 0.63 eV, where 0.5 was allowed and predicting no change gives 1.03", "least_change_taken_as_resolved": "0.65 eV"}}, "failed": {"barrier for electrons": "an error in a change of 1.63 eV, against a bar of 0.50 and 1.60 for predicting no change"}}, "known_limit": "Against 12 measured cases on GaN and SiC, ten of this method's conduction edges were within about 0.8 eV, as often high as low. MgO's was about 3 eV too low, and that of an oxide of Al and Ti 1.5 eV too high. So a change in the barrier for electrons between insulators was no better than predicting none.", "caveats": ["By our own rule, a cell is partly crystallised if its cations' strongest Bragg peak is over half a perfect crystal's. Glassy ones have 0.15 to 0.4 of it, and some lie between.", "The hybrid's gaps of these glasses can miss those of real films by about 2 eV either way. Silica's is 9.9 eV against a measured 8.9 (Afanas'ev and Stesmans, 2000), and MgO's barriers on GaN are 2.3 eV for holes and 0.1 for electrons, against a measured 1.2 and 2.8 (Supardan and colleagues, 2019)."], "quench_ps": 13.8, "partly_crystallised": false, "strongest_bragg_peak_of_the_cations": 0.246, "barriers_ev": {"electrons": 0.533, "holes": 1.522}, "r2scan_gap_at_one_k_point_ev": 2.254, "largest_force_left_ev_angstrom": 0.071, "structure_from_learned_potential": {"lattice_angstrom": [[9.567, 5.524, 0.0], [-9.567, 5.524, 0.0], [0.0, 0.0, 47.991]], "sites_fractional": [["Ga", 0.0003, 0.496, 0.5858], ["Ga", 0.1654, 0.8266, 0.5831], ["Ga", 0.9947, 0.9939, 0.5829], ["Ga", 0.1626, 0.3307, 0.5828], ["Ga", 0.3357, 0.6603, 0.5859], ["Ga", 0.3273, 0.1575, 0.5836], ["Ga", 0.4955, 0.4904, 0.5849], ["Ga", 0.6646, 0.8416, 0.5915], ["Ga", 0.4925, 0.9916, 0.584], ["Ga", 0.6632, 0.3239, 0.5851], ["Ga", 0.8342, 0.6619, 0.5866], ["Ga", 0.831, 0.1624, 0.5826], ["N", 0.1683, 0.6593, 0.5716], ["N", 0.3277, 0.9942, 0.5697], ["N", 0.1616, 0.1624, 0.5709], ["N", 0.3323, 0.4946, 0.571], ["N", 0.4972, 0.8266, 0.5722], ["N", 0.497, 0.3257, 0.5718], ["N", 0.6652, 0.6636, 0.5741], ["N", 0.8285, 0.9943, 0.5712], ["N", 0.6613, 0.1592, 0.5703], ["N", 0.8314, 0.4941, 0.5728], ["N", 0.9981, 0.8277, 0.5711], ["N", 0.9988, 0.3325, 0.5701], ["Ga", 0.1674, 0.6652, 0.5308], ["Ga", 0.333, 0.9993, 0.5299], ["Ga", 0.1658, 0.166, 0.5303], ["Ga", 0.3337, 0.5, 0.5305], ["Ga", 0.5007, 0.8323, 0.5314], ["Ga", 0.5, 0.3327, 0.5308], ["Ga", 0.6669, 0.6674, 0.5325], ["Ga", 0.8312, 0.9981, 0.5308], ["Ga", 0.6657, 0.1657, 0.5303], ["Ga", 0.8332, 0.4995, 0.5314], ["Ga", 0.9995, 0.8321, 0.5305], ["Ga", 0.9999, 0.3338, 0.5301], ["N", 0.0, 0.5, 0.5172], ["N", 0.1667, 0.8333, 0.5172], ["N", 0.0, 0.0, 0.5172], ["N", 0.1667, 0.3333, 0.5172], ["N", 0.3333, 0.6667, 0.5172], ["N", 0.3333, 0.1667, 0.5172], ["N", 0.5, 0.5, 0.5172], ["N", 0.6667, 0.8333, 0.5172], ["N", 0.5, 0.0, 0.5172], ["N", 0.6667, 0.3333, 0.5172], ["N", 0.8333, 0.6667, 0.5172], ["N", 0.8333, 0.1667, 0.5172], ["Ga", 0.0, 0.5, 0.4764], ["Ga", 0.1667, 0.8333, 0.4764], ["Ga", 0.0, 0.0, 0.4764], ["Ga", 0.1667, 0.3333, 0.4764], ["Ga", 0.3333, 0.6667, 0.4764], ["Ga", 0.3333, 0.1667, 0.4764], ["Ga", 0.5, 0.5, 0.4764], ["Ga", 0.6667, 0.8333, 0.4764], ["Ga", 0.5, 0.0, 0.4764], ["Ga", 0.6667, 0.3333, 0.4764], ["Ga", 0.8333, 0.6667, 0.4764], ["Ga", 0.8333, 0.1667, 0.4764], ["N", 0.1667, 0.6667, 0.4631], ["N", 0.3333, 1.0, 0.4631], ["N", 0.1667, 0.1667, 0.4631], ["N", 0.3333, 0.5, 0.4631], ["N", 0.5, 0.8333, 0.4631], ["N", 0.5, 0.3333, 0.4631], ["N", 0.6667, 0.6667, 0.4631], ["N", 0.8333, 1.0, 0.4631], ["N", 0.6667, 0.1667, 0.4631], ["N", 0.8333, 0.5, 0.4631], ["N", 0.0, 0.8333, 0.4631], ["N", 1.0, 0.3333, 0.4631], ["Ga", 0.1667, 0.6667, 0.4223], ["Ga", 0.3333, 1.0, 0.4223], ["Ga", 0.1667, 0.1667, 0.4223], ["Ga", 0.3333, 0.5, 0.4223], ["Ga", 0.5, 0.8333, 0.4223], ["Ga", 0.5, 0.3333, 0.4223], ["Ga", 0.6667, 0.6667, 0.4223], ["Ga", 0.8333, 1.0, 0.4223], ["Ga", 0.6667, 0.1667, 0.4223], ["Ga", 0.8333, 0.5, 0.4223], ["Ga", 0.0, 0.8333, 0.4223], ["Ga", 1.0, 0.3333, 0.4223], ["N", 0.0, 0.5, 0.409], ["N", 0.1667, 0.8333, 0.409], ["N", 0.0, 0.0, 0.409], ["N", 0.1667, 0.3333, 0.409], ["N", 0.3333, 0.6667, 0.409], ["N", 0.3333, 0.1667, 0.409], ["N", 0.5, 0.5, 0.409], ["N", 0.6667, 0.8333, 0.409], ["N", 0.5, 0.0, 0.409], ["N", 0.6667, 0.3333, 0.409], ["N", 0.8333, 0.6667, 0.409], ["N", 0.8333, 0.1667, 0.409], ["Ga", 0.0, 0.5, 0.3682], ["Ga", 0.1667, 0.8333, 0.3682], ["Ga", 0.0, 0.0, 0.3682], ["Ga", 0.1667, 0.3333, 0.3682], ["Ga", 0.3333, 0.6667, 0.3682], ["Ga", 0.3333, 0.1667, 0.3682], ["Ga", 0.5, 0.5, 0.3682], ["Ga", 0.6667, 0.8333, 0.3682], ["Ga", 0.5, 0.0, 0.3682], ["Ga", 0.6667, 0.3333, 0.3682], ["Ga", 0.8333, 0.6667, 0.3682], ["Ga", 0.8333, 0.1667, 0.3682], ["N", 0.1667, 0.6667, 0.3548], ["N", 0.3333, 1.0, 0.3548], ["N", 0.1667, 0.1667, 0.3548], ["N", 0.3333, 0.5, 0.3548], ["N", 0.5, 0.8333, 0.3548], ["N", 0.5, 0.3333, 0.3548], ["N", 0.6667, 0.6667, 0.3548], ["N", 0.8333, 1.0, 0.3548], ["N", 0.6667, 0.1667, 0.3548], ["N", 0.8333, 0.5, 0.3548], ["N", 0.0, 0.8333, 0.3548], ["N", 1.0, 0.3333, 0.3548], ["H", 0.3333, 1.0, 0.3336], ["H", 0.1667, 0.1667, 0.3336], ["H", 0.3333, 0.5, 0.3336], ["H", 0.5, 0.8333, 0.3336], ["H", 0.6667, 0.6667, 0.3336], ["H", 0.6667, 0.1667, 0.3336], ["H", 0.8333, 0.5, 0.3336], ["H", 0.0, 0.8333, 0.3336], ["H", 1.0, 0.3333, 0.3336], ["Ga", 0.0004, 0.505, 0.9996], ["Ga", 0.1657, 0.8388, 0.0007], ["Ga", 0.0001, 0.0034, 0.0007], ["Ga", 0.1649, 0.3368, 0.0002], ["Ga", 0.3342, 0.6681, 0.0], ["Ga", 0.3341, 0.1716, 0.0008], ["Ga", 0.4999, 0.503, 0.9998], ["Ga", 0.665, 0.834, 0.9999], ["Ga", 0.5018, 0.0048, 0.0], ["Ga", 0.6716, 0.341, 0.9979], ["Ga", 0.8333, 0.6744, 0.0023], ["Ga", 0.83, 0.1678, 0.0004], ["N", 0.1679, 0.6717, 0.0127], ["N", 0.3356, 0.0042, 0.0133], ["N", 0.1666, 0.1711, 0.0137], ["N", 0.3316, 0.5004, 0.0138], ["N", 0.4995, 0.8361, 0.0131], ["N", 0.5039, 0.337, 0.0123], ["N", 0.6641, 0.6695, 0.0144], ["N", 0.8313, 0.0007, 0.0134], ["N", 0.6668, 0.1736, 0.013], ["N", 0.8348, 0.5064, 0.013], ["N", 0.0016, 0.8392, 0.0148], ["N", 0.9966, 0.3364, 0.0134], ["Ga", 0.1669, 0.6672, 0.0537], ["Ga", 0.334, 0.0005, 0.054], ["Ga", 0.1666, 0.1674, 0.0542], ["Ga", 0.3332, 0.4998, 0.054], ["Ga", 0.5001, 0.8336, 0.0538], ["Ga", 0.5014, 0.3342, 0.0535], ["Ga", 0.6659, 0.6671, 0.0544], ["Ga", 0.8329, 0.9998, 0.054], ["Ga", 0.6669, 0.1681, 0.0537], ["Ga", 0.8334, 0.5003, 0.0538], ["Ga", 0.0005, 0.8344, 0.0547], ["Ga", 0.9996, 0.3337, 0.0539], ["N", 0.0, 0.5, 0.0675], ["N", 0.1667, 0.8333, 0.0675], ["N", 0.0, 0.0, 0.0675], ["N", 0.1667, 0.3333, 0.0675], ["N", 0.3333, 0.6667, 0.0675], ["N", 0.3333, 0.1667, 0.0675], ["N", 0.5, 0.5, 0.0675], ["N", 0.6667, 0.8333, 0.0675], ["N", 0.5, 0.0, 0.0675], ["N", 0.6667, 0.3333, 0.0675], ["N", 0.8333, 0.6667, 0.0675], ["N", 0.8333, 0.1667, 0.0675], ["Ga", 0.0, 0.5, 0.1082], ["Ga", 0.1667, 0.8333, 0.1082], ["Ga", 0.0, 0.0, 0.1082], ["Ga", 0.1667, 0.3333, 0.1082], ["Ga", 0.3333, 0.6667, 0.1082], ["Ga", 0.3333, 0.1667, 0.1082], ["Ga", 0.5, 0.5, 0.1082], ["Ga", 0.6667, 0.8333, 0.1082], ["Ga", 0.5, 0.0, 0.1082], ["Ga", 0.6667, 0.3333, 0.1082], ["Ga", 0.8333, 0.6667, 0.1082], ["Ga", 0.8333, 0.1667, 0.1082], ["N", 0.1667, 0.6667, 0.1216], ["N", 0.3333, 1.0, 0.1216], ["N", 0.1667, 0.1667, 0.1216], ["N", 0.3333, 0.5, 0.1216], ["N", 0.5, 0.8333, 0.1216], ["N", 0.5, 0.3333, 0.1216], ["N", 0.6667, 0.6667, 0.1216], ["N", 0.8333, 1.0, 0.1216], ["N", 0.6667, 0.1667, 0.1216], ["N", 0.8333, 0.5, 0.1216], ["N", 0.0, 0.8333, 0.1216], ["N", 1.0, 0.3333, 0.1216], ["Ga", 0.1667, 0.6667, 0.1624], ["Ga", 0.3333, 1.0, 0.1624], ["Ga", 0.1667, 0.1667, 0.1624], ["Ga", 0.3333, 0.5, 0.1624], ["Ga", 0.5, 0.8333, 0.1624], ["Ga", 0.5, 0.3333, 0.1624], ["Ga", 0.6667, 0.6667, 0.1624], ["Ga", 0.8333, 1.0, 0.1624], ["Ga", 0.6667, 0.1667, 0.1624], ["Ga", 0.8333, 0.5, 0.1624], ["Ga", 0.0, 0.8333, 0.1624], ["Ga", 1.0, 0.3333, 0.1624], ["N", 0.0, 0.5, 0.1757], ["N", 0.1667, 0.8333, 0.1757], ["N", 0.0, 0.0, 0.1757], ["N", 0.1667, 0.3333, 0.1757], ["N", 0.3333, 0.6667, 0.1757], ["N", 0.3333, 0.1667, 0.1757], ["N", 0.5, 0.5, 0.1757], ["N", 0.6667, 0.8333, 0.1757], ["N", 0.5, 0.0, 0.1757], ["N", 0.6667, 0.3333, 0.1757], ["N", 0.8333, 0.6667, 0.1757], ["N", 0.8333, 0.1667, 0.1757], ["Ga", 0.0, 0.5, 0.2165], ["Ga", 0.1667, 0.8333, 0.2165], ["Ga", 0.0, 0.0, 0.2165], ["Ga", 0.1667, 0.3333, 0.2165], ["Ga", 0.3333, 0.6667, 0.2165], ["Ga", 0.3333, 0.1667, 0.2165], ["Ga", 0.5, 0.5, 0.2165], ["Ga", 0.6667, 0.8333, 0.2165], ["Ga", 0.5, 0.0, 0.2165], ["Ga", 0.6667, 0.3333, 0.2165], ["Ga", 0.8333, 0.6667, 0.2165], ["Ga", 0.8333, 0.1667, 0.2165], ["N", 0.1667, 0.6667, 0.2298], ["N", 0.3333, 1.0, 0.2298], ["N", 0.1667, 0.1667, 0.2298], ["N", 0.3333, 0.5, 0.2298], ["N", 0.5, 0.8333, 0.2298], ["N", 0.5, 0.3333, 0.2298], ["N", 0.6667, 0.6667, 0.2298], ["N", 0.8333, 1.0, 0.2298], ["N", 0.6667, 0.1667, 0.2298], ["N", 0.8333, 0.5, 0.2298], ["N", 0.0, 0.8333, 0.2298], ["N", 1.0, 0.3333, 0.2298], ["H", 0.3333, 1.0, 0.2511], ["H", 0.1667, 0.1667, 0.2511], ["H", 0.3333, 0.5, 0.2511], ["H", 0.5, 0.8333, 0.2511], ["H", 0.6667, 0.6667, 0.2511], ["H", 0.6667, 0.1667, 0.2511], ["H", 0.8333, 0.5, 0.2511], ["H", 0.0, 0.8333, 0.2511], ["H", 1.0, 0.3333, 0.2511], ["Hf", 0.6244, 0.1924, 0.7032], ["O", 0.2812, 0.1337, 0.6216], ["O", 0.8253, 0.994, 0.922], ["O", 0.1573, 0.3347, 0.6221], ["O", 0.5302, 0.0158, 0.9619], ["Hf", 0.9931, 0.3242, 0.6487], ["O", 0.3258, 0.5124, 0.9153], ["O", 0.8372, 0.7235, 0.9657], ["O", 0.8898, 0.3829, 0.8488], ["Nb", 0.0657, 0.6721, 0.6514], ["O", 0.2993, 0.9966, 0.9143], ["O", 0.7705, 0.3592, 0.8981], ["O", 0.8088, 0.3964, 0.71], ["O", 0.9771, 0.3541, 0.9198], ["Nb", 0.4742, 0.2487, 0.7769], ["O", 0.4082, 0.971, 0.8589], ["O", 0.4555, 0.6764, 0.6805], ["O", 0.3355, 0.2308, 0.7554], ["O", 0.8673, 0.9765, 0.7331], ["O", 0.5456, 0.4286, 0.7922], ["O", 0.5124, 0.7648, 0.7382], ["O", 0.6807, 0.0986, 0.7349], ["O", 0.882, 0.6724, 0.6251], ["Nb", 0.8837, 0.8261, 0.647], ["O", 0.8176, 0.5904, 0.8581], ["O", 0.1221, 0.7862, 0.8724], ["O", 0.6847, 0.1145, 0.9069], ["O", 0.6577, 0.8342, 0.96], ["Nb", 0.5285, 0.1173, 0.8362], ["Hf", 0.6979, 0.9117, 0.7545], ["Nb", 0.7396, 0.5344, 0.696], ["Nb", 0.1881, 0.0244, 0.9404], ["O", 0.7822, 0.2064, 0.6694], ["Nb", 0.6388, 0.9915, 0.9354], ["O", 0.4343, 0.1242, 0.7187], ["Nb", 0.3976, 0.6076, 0.7168], ["O", 0.0089, 0.5203, 0.9607], ["O", 0.6673, 0.7506, 0.628], ["Hf", 0.4913, 0.6417, 0.9359], ["O", 0.7491, 0.6034, 0.7319], ["Hf", 0.3148, 0.852, 0.8946], ["O", 0.3615, 0.4093, 0.6724], ["Hf", 0.365, 0.2507, 0.7102], ["O", 0.1887, 0.6733, 0.9121], ["O", 0.9429, 0.9617, 0.6207], ["Hf", 0.1763, 0.5229, 0.9351], ["O", 0.1791, 0.8117, 0.621], ["Hf", 0.7067, 0.594, 0.7725], ["O", 0.8568, 0.2238, 0.6192], ["Nb", 0.82, 0.2407, 0.8762], ["Nb", 0.828, 0.8255, 0.9365], ["O", 0.8177, 0.1452, 0.9621], ["O", 0.8325, 0.5723, 0.7974], ["O", 0.4319, 0.4661, 0.7258], ["O", 0.9505, 0.1763, 0.8774], ["Hf", 0.0036, 0.4283, 0.7163], ["Nb", 0.652, 0.125, 0.6373], ["O", 0.6289, 0.292, 0.754], ["Nb", 0.9434, 0.7308, 0.8811], ["O", 0.5081, 0.5235, 0.9627], ["O", 0.9756, 0.2456, 0.7101], ["Hf", 0.9871, 0.1856, 0.9383], ["Nb", 0.5004, 0.6124, 0.6462], ["O", 0.7488, 0.0592, 0.7836], ["O", 0.4497, 0.4423, 0.6238], ["O", 0.9299, 0.3589, 0.7585], ["O", 0.1751, 0.12, 0.8581], ["O", 0.7175, 0.3749, 0.9594], ["O", 0.999, 0.8863, 0.914], ["O", 0.5761, 0.3535, 0.6928], ["O", 0.4491, 0.0143, 0.6208], ["O", 0.6528, 0.2835, 0.6229], ["O", 0.389, 0.6519, 0.6237], ["O", 0.3009, 0.148, 0.6715], ["O", 0.1286, 0.1482, 0.916], ["O", 0.6804, 0.7002, 0.9155], ["O", 0.3132, 0.1669, 0.9625], ["O", 0.657, 0.9802, 0.6178], ["O", 0.3359, 0.6504, 0.9619], ["O", 0.0781, 0.203, 0.665], ["O", 0.2118, 0.5516, 0.7254], ["Nb", 0.757, 0.2207, 0.7683], ["O", 0.6891, 0.1122, 0.8505], ["O", 0.9141, 0.8738, 0.8656], ["Nb", 0.2633, 0.27, 0.6463], ["O", 0.5751, 0.2916, 0.8481], ["O", 0.9195, 0.6268, 0.6794], ["O", 0.8912, 0.6185, 0.9165], ["O", 0.1564, 0.8782, 0.9635], ["Hf", 0.3039, 0.9808, 0.6498], ["Nb", 0.8533, 0.4478, 0.932], ["O", 0.4851, 0.8394, 0.9155], ["O", 0.066, 0.8713, 0.6581], ["O", 0.8656, 0.9282, 0.678], ["Nb", 0.0359, 0.0593, 0.8801], ["O", 0.7055, 0.766, 0.7774], ["O", 0.1337, 0.3372, 0.9623], ["O", 0.6787, 0.6261, 0.6715], ["O", 0.6962, 0.2611, 0.804], ["O", 0.0528, 0.4885, 0.6756], ["O", 0.4219, 0.0945, 0.8019], ["Hf", 0.7679, 0.4414, 0.8296], ["O", 0.514, 0.0691, 0.6698], ["Nb", 0.9805, 0.0799, 0.7025], ["O", 0.1499, 0.117, 0.7142], ["O", 0.0301, 0.5122, 0.625], ["O", 0.0042, 0.0204, 0.9618], ["O", 0.2314, 0.782, 0.6693]]}, "structure_after_r2scan": {"lattice_angstrom": [[9.567, 5.524, 0.0], [-9.567, 5.524, 0.0], [0.0, 0.0, 47.991]], "sites_fractional": [["Ga", 0.0023, 0.4977, 0.5858], ["Ga", 0.1676, 0.8278, 0.5832], ["Ga", 0.9966, 0.9949, 0.5829], ["Ga", 0.1644, 0.332, 0.5828], ["Ga", 0.3378, 0.6616, 0.5858], ["Ga", 0.329, 0.159, 0.5834], ["Ga", 0.4977, 0.4922, 0.5846], ["Ga", 0.6669, 0.8427, 0.5913], ["Ga", 0.4954, 0.9936, 0.5841], ["Ga", 0.6654, 0.326, 0.5847], ["Ga", 0.8361, 0.6639, 0.5863], ["Ga", 0.8326, 0.1634, 0.5829], ["N", 0.1702, 0.6608, 0.5717], ["N", 0.3296, 0.9955, 0.5698], ["N", 0.163, 0.1636, 0.5709], ["N", 0.334, 0.496, 0.5709], ["N", 0.4991, 0.8282, 0.5722], ["N", 0.4987, 0.3269, 0.5716], ["N", 0.667, 0.665, 0.5739], ["N", 0.8307, 0.9957, 0.5712], ["N", 0.6638, 0.1612, 0.5703], ["N", 0.8337, 0.4961, 0.5728], ["N", 0.0004, 0.8291, 0.5711], ["N", 0.0005, 0.3339, 0.5703], ["Ga", 0.1676, 0.6654, 0.5309], ["Ga", 0.3331, 0.9995, 0.5299], ["Ga", 0.166, 0.1663, 0.5303], ["Ga", 0.3337, 0.5003, 0.5305], ["Ga", 0.5008, 0.8325, 0.5314], ["Ga", 0.5002, 0.3328, 0.5307], ["Ga", 0.6672, 0.6676, 0.5323], ["Ga", 0.8315, 0.9984, 0.5308], ["Ga", 0.666, 0.1659, 0.5303], ["Ga", 0.8336, 0.4998, 0.5313], ["Ga", 0.9998, 0.8324, 0.5305], ["Ga", 0.0001, 0.334, 0.5302], ["N", 0.0, 0.5, 0.5172], ["N", 0.1667, 0.8333, 0.5172], ["N", 0.0, 0.0, 0.5172], ["N", 0.1667, 0.3333, 0.5172], ["N", 0.3333, 0.6667, 0.5172], ["N", 0.3333, 0.1667, 0.5172], ["N", 0.5, 0.5, 0.5172], ["N", 0.6667, 0.8333, 0.5172], ["N", 0.5, 0.0, 0.5172], ["N", 0.6667, 0.3333, 0.5172], ["N", 0.8333, 0.6667, 0.5172], ["N", 0.8333, 0.1667, 0.5172], ["Ga", 0.0, 0.5, 0.4764], ["Ga", 0.1667, 0.8333, 0.4764], ["Ga", 0.0, 0.0, 0.4764], ["Ga", 0.1667, 0.3333, 0.4764], ["Ga", 0.3333, 0.6667, 0.4764], ["Ga", 0.3333, 0.1667, 0.4764], ["Ga", 0.5, 0.5, 0.4764], ["Ga", 0.6667, 0.8333, 0.4764], ["Ga", 0.5, 0.0, 0.4764], ["Ga", 0.6667, 0.3333, 0.4764], ["Ga", 0.8333, 0.6667, 0.4764], ["Ga", 0.8333, 0.1667, 0.4764], ["N", 0.1667, 0.6667, 0.4631], ["N", 0.3333, 1.0, 0.4631], ["N", 0.1667, 0.1667, 0.4631], ["N", 0.3333, 0.5, 0.4631], ["N", 0.5, 0.8333, 0.4631], ["N", 0.5, 0.3333, 0.4631], ["N", 0.6667, 0.6667, 0.4631], ["N", 0.8333, 1.0, 0.4631], ["N", 0.6667, 0.1667, 0.4631], ["N", 0.8333, 0.5, 0.4631], ["N", 0.0, 0.8333, 0.4631], ["N", 1.0, 0.3333, 0.4631], ["Ga", 0.1667, 0.6667, 0.4223], ["Ga", 0.3333, 1.0, 0.4223], ["Ga", 0.1667, 0.1667, 0.4223], ["Ga", 0.3333, 0.5, 0.4223], ["Ga", 0.5, 0.8333, 0.4223], ["Ga", 0.5, 0.3333, 0.4223], ["Ga", 0.6667, 0.6667, 0.4223], ["Ga", 0.8333, 1.0, 0.4223], ["Ga", 0.6667, 0.1667, 0.4223], ["Ga", 0.8333, 0.5, 0.4223], ["Ga", 0.0, 0.8333, 0.4223], ["Ga", 1.0, 0.3333, 0.4223], ["N", 0.0, 0.5, 0.409], ["N", 0.1667, 0.8333, 0.409], ["N", 0.0, 0.0, 0.409], ["N", 0.1667, 0.3333, 0.409], ["N", 0.3333, 0.6667, 0.409], ["N", 0.3333, 0.1667, 0.409], ["N", 0.5, 0.5, 0.409], ["N", 0.6667, 0.8333, 0.409], ["N", 0.5, 0.0, 0.409], ["N", 0.6667, 0.3333, 0.409], ["N", 0.8333, 0.6667, 0.409], ["N", 0.8333, 0.1667, 0.409], ["Ga", 0.0, 0.5, 0.3682], ["Ga", 0.1667, 0.8333, 0.3682], ["Ga", 0.0, 0.0, 0.3682], ["Ga", 0.1667, 0.3333, 0.3682], ["Ga", 0.3333, 0.6667, 0.3682], ["Ga", 0.3333, 0.1667, 0.3682], ["Ga", 0.5, 0.5, 0.3682], ["Ga", 0.6667, 0.8333, 0.3682], ["Ga", 0.5, 0.0, 0.3682], ["Ga", 0.6667, 0.3333, 0.3682], ["Ga", 0.8333, 0.6667, 0.3682], ["Ga", 0.8333, 0.1667, 0.3682], ["N", 0.1667, 0.6667, 0.3548], ["N", 0.3333, 1.0, 0.3548], ["N", 0.1667, 0.1667, 0.3548], ["N", 0.3333, 0.5, 0.3548], ["N", 0.5, 0.8333, 0.3548], ["N", 0.5, 0.3333, 0.3548], ["N", 0.6667, 0.6667, 0.3548], ["N", 0.8333, 1.0, 0.3548], ["N", 0.6667, 0.1667, 0.3548], ["N", 0.8333, 0.5, 0.3548], ["N", 0.0, 0.8333, 0.3548], ["N", 1.0, 0.3333, 0.3548], ["H", 0.3333, 1.0, 0.3336], ["H", 0.1667, 0.1667, 0.3336], ["H", 0.3333, 0.5, 0.3336], ["H", 0.5, 0.8333, 0.3336], ["H", 0.6667, 0.6667, 0.3336], ["H", 0.6667, 0.1667, 0.3336], ["H", 0.8333, 0.5, 0.3336], ["H", 0.0, 0.8333, 0.3336], ["H", 1.0, 0.3333, 0.3336], ["Ga", 0.0013, 0.5054, 0.9997], ["Ga", 0.1665, 0.8392, 0.0006], ["Ga", 0.0011, 0.0034, 0.0006], ["Ga", 0.166, 0.3371, 0.0], ["Ga", 0.3357, 0.6687, 1.0], ["Ga", 0.3355, 0.1719, 0.001], ["Ga", 0.5009, 0.5034, 0.9997], ["Ga", 0.6665, 0.8348, 0.9999], ["Ga", 0.5033, 0.0053, 0.9997], ["Ga", 0.6728, 0.3417, 0.9979], ["Ga", 0.8341, 0.6748, 0.0024], ["Ga", 0.8315, 0.1682, 0.0002], ["N", 0.1691, 0.672, 0.0125], ["N", 0.3369, 0.0044, 0.0131], ["N", 0.1676, 0.1715, 0.0136], ["N", 0.3327, 0.5009, 0.0136], ["N", 0.5011, 0.8368, 0.013], ["N", 0.5052, 0.3376, 0.0123], ["N", 0.665, 0.6702, 0.0143], ["N", 0.8327, 0.0014, 0.0134], ["N", 0.6682, 0.1742, 0.0129], ["N", 0.836, 0.5069, 0.013], ["N", 0.0026, 0.8396, 0.0148], ["N", 0.9979, 0.3368, 0.0132], ["Ga", 0.1671, 0.6673, 0.0537], ["Ga", 0.3341, 0.0005, 0.054], ["Ga", 0.1666, 0.1675, 0.0541], ["Ga", 0.3332, 0.4998, 0.054], ["Ga", 0.5003, 0.8337, 0.0538], ["Ga", 0.5015, 0.3343, 0.0535], ["Ga", 0.6659, 0.6672, 0.0544], ["Ga", 0.8331, 0.9998, 0.054], ["Ga", 0.6669, 0.1681, 0.0537], ["Ga", 0.8335, 0.5003, 0.0539], ["Ga", 0.0006, 0.8345, 0.0547], ["Ga", 0.9997, 0.3337, 0.0539], ["N", 0.0, 0.5, 0.0675], ["N", 0.1667, 0.8333, 0.0675], ["N", 0.0, 0.0, 0.0675], ["N", 0.1667, 0.3333, 0.0675], ["N", 0.3333, 0.6667, 0.0675], ["N", 0.3333, 0.1667, 0.0675], ["N", 0.5, 0.5, 0.0675], ["N", 0.6667, 0.8333, 0.0675], ["N", 0.5, 0.0, 0.0675], ["N", 0.6667, 0.3333, 0.0675], ["N", 0.8333, 0.6667, 0.0675], ["N", 0.8333, 0.1667, 0.0675], ["Ga", 0.0, 0.5, 0.1082], ["Ga", 0.1667, 0.8333, 0.1082], ["Ga", 0.0, 0.0, 0.1082], ["Ga", 0.1667, 0.3333, 0.1082], ["Ga", 0.3333, 0.6667, 0.1082], ["Ga", 0.3333, 0.1667, 0.1082], ["Ga", 0.5, 0.5, 0.1082], ["Ga", 0.6667, 0.8333, 0.1082], ["Ga", 0.5, 0.0, 0.1082], ["Ga", 0.6667, 0.3333, 0.1082], ["Ga", 0.8333, 0.6667, 0.1082], ["Ga", 0.8333, 0.1667, 0.1082], ["N", 0.1667, 0.6667, 0.1216], ["N", 0.3333, 1.0, 0.1216], ["N", 0.1667, 0.1667, 0.1216], ["N", 0.3333, 0.5, 0.1216], ["N", 0.5, 0.8333, 0.1216], ["N", 0.5, 0.3333, 0.1216], ["N", 0.6667, 0.6667, 0.1216], ["N", 0.8333, 1.0, 0.1216], ["N", 0.6667, 0.1667, 0.1216], ["N", 0.8333, 0.5, 0.1216], ["N", 0.0, 0.8333, 0.1216], ["N", 1.0, 0.3333, 0.1216], ["Ga", 0.1667, 0.6667, 0.1624], ["Ga", 0.3333, 1.0, 0.1624], ["Ga", 0.1667, 0.1667, 0.1624], ["Ga", 0.3333, 0.5, 0.1624], ["Ga", 0.5, 0.8333, 0.1624], ["Ga", 0.5, 0.3333, 0.1624], ["Ga", 0.6667, 0.6667, 0.1624], ["Ga", 0.8333, 1.0, 0.1624], ["Ga", 0.6667, 0.1667, 0.1624], ["Ga", 0.8333, 0.5, 0.1624], ["Ga", 0.0, 0.8333, 0.1624], ["Ga", 1.0, 0.3333, 0.1624], ["N", 0.0, 0.5, 0.1757], ["N", 0.1667, 0.8333, 0.1757], ["N", 0.0, 0.0, 0.1757], ["N", 0.1667, 0.3333, 0.1757], ["N", 0.3333, 0.6667, 0.1757], ["N", 0.3333, 0.1667, 0.1757], ["N", 0.5, 0.5, 0.1757], ["N", 0.6667, 0.8333, 0.1757], ["N", 0.5, 0.0, 0.1757], ["N", 0.6667, 0.3333, 0.1757], ["N", 0.8333, 0.6667, 0.1757], ["N", 0.8333, 0.1667, 0.1757], ["Ga", 0.0, 0.5, 0.2165], ["Ga", 0.1667, 0.8333, 0.2165], ["Ga", 0.0, 0.0, 0.2165], ["Ga", 0.1667, 0.3333, 0.2165], ["Ga", 0.3333, 0.6667, 0.2165], ["Ga", 0.3333, 0.1667, 0.2165], ["Ga", 0.5, 0.5, 0.2165], ["Ga", 0.6667, 0.8333, 0.2165], ["Ga", 0.5, 0.0, 0.2165], ["Ga", 0.6667, 0.3333, 0.2165], ["Ga", 0.8333, 0.6667, 0.2165], ["Ga", 0.8333, 0.1667, 0.2165], ["N", 0.1667, 0.6667, 0.2298], ["N", 0.3333, 1.0, 0.2298], ["N", 0.1667, 0.1667, 0.2298], ["N", 0.3333, 0.5, 0.2298], ["N", 0.5, 0.8333, 0.2298], ["N", 0.5, 0.3333, 0.2298], ["N", 0.6667, 0.6667, 0.2298], ["N", 0.8333, 1.0, 0.2298], ["N", 0.6667, 0.1667, 0.2298], ["N", 0.8333, 0.5, 0.2298], ["N", 0.0, 0.8333, 0.2298], ["N", 1.0, 0.3333, 0.2298], ["H", 0.3333, 1.0, 0.2511], ["H", 0.1667, 0.1667, 0.2511], ["H", 0.3333, 0.5, 0.2511], ["H", 0.5, 0.8333, 0.2511], ["H", 0.6667, 0.6667, 0.2511], ["H", 0.6667, 0.1667, 0.2511], ["H", 0.8333, 0.5, 0.2511], ["H", 0.0, 0.8333, 0.2511], ["H", 1.0, 0.3333, 0.2511], ["Hf", 0.635, 0.2016, 0.7029], ["O", 0.2865, 0.1402, 0.6214], ["O", 0.829, 0.9927, 0.9217], ["O", 0.1613, 0.3386, 0.622], ["O", 0.5329, 0.0145, 0.9617], ["Hf", 0.9973, 0.3298, 0.6491], ["O", 0.3294, 0.5154, 0.9151], ["O", 0.8373, 0.7195, 0.9656], ["O", 0.9034, 0.3908, 0.8492], ["Nb", 0.075, 0.6781, 0.6518], ["O", 0.3005, 0.9951, 0.9144], ["O", 0.7779, 0.3651, 0.8982], ["O", 0.8198, 0.4074, 0.7098], ["O", 0.9809, 0.3561, 0.9191], ["Nb", 0.4913, 0.2627, 0.779], ["O", 0.4185, 0.979, 0.86], ["O", 0.4629, 0.6846, 0.6806], ["O", 0.3567, 0.2407, 0.756], ["O", 0.8776, 0.9899, 0.7331], ["O", 0.5653, 0.4473, 0.7926], ["O", 0.5293, 0.773, 0.7387], ["O", 0.6932, 0.1086, 0.7349], ["O", 0.8852, 0.6777, 0.6247], ["Nb", 0.8903, 0.8291, 0.6473], ["O", 0.8223, 0.5939, 0.8588], ["O", 0.1299, 0.7866, 0.8717], ["O", 0.6944, 0.1191, 0.9073], ["O", 0.662, 0.8352, 0.9599], ["Nb", 0.5372, 0.1259, 0.8375], ["Hf", 0.7114, 0.9214, 0.7555], ["Nb", 0.7482, 0.5434, 0.6968], ["Nb", 0.1909, 0.0244, 0.9408], ["O", 0.7886, 0.2144, 0.6693], ["Nb", 0.6438, 0.9926, 0.9354], ["O", 0.4425, 0.1277, 0.7175], ["Nb", 0.409, 0.6181, 0.7171], ["O", 0.0105, 0.5185, 0.9607], ["O", 0.6724, 0.7557, 0.628], ["Hf", 0.4948, 0.642, 0.936], ["O", 0.7605, 0.6118, 0.7331], ["Hf", 0.3193, 0.8533, 0.8946], ["O", 0.3697, 0.4218, 0.671], ["Hf", 0.3752, 0.2558, 0.7106], ["O", 0.192, 0.6757, 0.9125], ["O", 0.9487, 0.9637, 0.6208], ["Hf", 0.1801, 0.5247, 0.9351], ["O", 0.1859, 0.8156, 0.621], ["Hf", 0.729, 0.6107, 0.774], ["O", 0.8629, 0.227, 0.6194], ["Nb", 0.8318, 0.2488, 0.8769], ["Nb", 0.8321, 0.8241, 0.9366], ["O", 0.8219, 0.1458, 0.9619], ["O", 0.8519, 0.5818, 0.7985], ["O", 0.438, 0.4723, 0.7245], ["O", 0.9592, 0.1799, 0.878], ["Hf", 0.0151, 0.4392, 0.7168], ["Nb", 0.657, 0.1303, 0.6371], ["O", 0.6337, 0.2918, 0.7539], ["Nb", 0.9519, 0.7336, 0.8812], ["O", 0.51, 0.5224, 0.9625], ["O", 0.9853, 0.2573, 0.7091], ["Hf", 0.9896, 0.1867, 0.9378], ["Nb", 0.5045, 0.6174, 0.6463], ["O", 0.7545, 0.0678, 0.7844], ["O", 0.4561, 0.4478, 0.6233], ["O", 0.9391, 0.3665, 0.7585], ["O", 0.182, 0.1214, 0.8594], ["O", 0.7174, 0.3762, 0.9593], ["O", 0.0034, 0.8882, 0.9134], ["O", 0.5856, 0.3608, 0.693], ["O", 0.4537, 0.021, 0.6207], ["O", 0.6589, 0.2883, 0.6225], ["O", 0.3919, 0.6543, 0.6236], ["O", 0.31, 0.1577, 0.6714], ["O", 0.1331, 0.1487, 0.9167], ["O", 0.6836, 0.7025, 0.9154], ["O", 0.3169, 0.166, 0.9627], ["O", 0.66, 0.9858, 0.6169], ["O", 0.3392, 0.6519, 0.9617], ["O", 0.0856, 0.2097, 0.665], ["O", 0.2234, 0.5626, 0.7254], ["Nb", 0.7659, 0.2279, 0.7683], ["O", 0.701, 0.1229, 0.8507], ["O", 0.9226, 0.8747, 0.8651], ["Nb", 0.2707, 0.2773, 0.646], ["O", 0.5855, 0.3005, 0.8491], ["O", 0.9248, 0.6371, 0.6789], ["O", 0.895, 0.6227, 0.9171], ["O", 0.1557, 0.8751, 0.9633], ["Hf", 0.3111, 0.9882, 0.6501], ["Nb", 0.8553, 0.451, 0.9326], ["O", 0.4917, 0.8419, 0.9151], ["O", 0.0752, 0.8784, 0.6578], ["O", 0.8788, 0.9374, 0.6783], ["Nb", 0.0401, 0.0591, 0.8807], ["O", 0.7304, 0.784, 0.7786], ["O", 0.1358, 0.3365, 0.9619], ["O", 0.6837, 0.6309, 0.6721], ["O", 0.7002, 0.2699, 0.8039], ["O", 0.0607, 0.4974, 0.6757], ["O", 0.4295, 0.1059, 0.8039], ["Hf", 0.7805, 0.4482, 0.8302], ["O", 0.5223, 0.076, 0.6696], ["Nb", 0.9917, 0.0905, 0.7023], ["O", 0.1603, 0.1279, 0.7148], ["O", 0.0328, 0.516, 0.625], ["O", 0.0045, 0.0173, 0.9617], ["O", 0.2402, 0.7894, 0.6697]]}, "definitions": "The barrier for holes is the channel's valence edge less the insulator's, and that for electrons is the insulator's conduction edge less the channel's. By our own rule, the glass's valence edge passes over one filled level for every 20 anions, which in oxides usually puts it 0.2 to 0.7 eV under the highest, and with nitrogen can put it further. Its conduction edge passes over up to as many empty levels that are spread over fewer than ten atoms.", "run_times": ["r²SCAN and HSE06 on the channel's crystal (4 atoms): 11 s on 16 vCPUs (Intel Xeon).", "melt, quench and vibrations of the glass with PET-MAD, 6 runs (99 atoms): 2,102 to 2,988 s each on 4 vCPUs (AMD EPYC).", "r²SCAN relaxation of the glass in the DFT code, 6 runs (99 atoms): 211 to 707 s each on 16 vCPUs (AMD EPYC, Intel Xeon).", "levels of the glass in the DFT code, once with HSE06 and twice with dielectric-dependent PBE0, 6 runs (99 atoms): 361 to 695 s each on 16 vCPUs (AMD EPYC, Intel Xeon).", "melt and quench of the insulator on the channel with PET-MAD, 10 runs (276 atoms): 835 to 1,958 s each on 16 vCPUs (AMD EPYC, Intel Xeon).", "r²SCAN relaxation of the stack in the DFT code, 10 runs (366 atoms): 348 to 1,530 s each on 16 vCPUs (AMD EPYC, Intel Xeon)."]}